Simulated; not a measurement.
{"formula": "ScMnPdPt", "space_group": "F-43m", "property": "plasma frequency and Fermi velocity", "method": {"name": "r²SCAN", "program": "The DFT code and BoltzTraP2 26.3.1", "known_error": "In our tests on 28 metals, its plasma frequencies missed the measured ones by 13% in the median and were mostly too high, most of all in the magnets Fe and FeSn, at 1.7 and 2.6 times the measured."}, "notes": ["BoltzTraP2 interpolated the bands from 120 irreducible k-points. The sums over the Fermi surface are at 300 K, without spin–orbit coupling. The plasma frequency is Drude's, unscreened. All electrons are taken to have one mean free path λ, which isn't calculated. Correlations that make electrons heavier are left out.", "These are the figures of the magnetic order that is given, and can change much with that order.", "The remaining notes are on the crystal's structure and ground state.", "r²SCAN can give a metal moments that are too large, or that the real one lacks, and can choose the wrong order."], "values": {"plasma_frequency_eV": 6.05, "rms_fermi_velocity_1e5_m_per_s": 6.63, "resistivity_times_mean_free_path_1e-16_ohm_m2": 9.39, "spin_polarisation_of_current_percent": -1}, "structure": {"cell": {"a": 6.397}, "sites": [["Sc", "4a", 0, 0, 0], ["Mn", "4b", 0.5, 0.5, 0.5], ["Pd", "4c", 0.25, 0.25, 0.25], ["Pt", "4d", 0.75, 0.75, 0.75]], "relaxed_in": "r²SCAN", "starting_structure": "a calculated one from the Alexandria database"}, "ground_state": {"method": "r²SCAN", "program": "dft", "energy_above_hull_meV_per_atom": 45, "magnetic_order": "ferromagnetic"}, "notes_on_the_results": {"notes": ["The mean plasma frequency is 4.25 eV for the majority spin and 4.31 eV for the minority spin, which add in squares. In these sums the two spins have 0.24 and 0.29 states per eV and atom, with root-mean-square velocities of 6.91 and 6.39 × 10⁵ m/s. With one relaxation time, the current's spin polarisation is 1%, in favour of the minority spin."]}, "run_times": {"this_property": ["r²SCAN single point with band energies, 2 runs (4 atoms, 3,456 k-points, spin-polarised): 28 s (bands at 47 k-points) and 34 s (bands at 120 k-points) on 4 vCPUs (Intel Xeon).", "r²SCAN single point with band energies (4 atoms, 3,456 k-points, bands at 320 k-points, spin-polarised): 18 s on 16 vCPUs (Intel Xeon).", "BoltzTraP2, band interpolation and Boltzmann transport, 2 runs (4 atoms, 8 bands): 14 s (47 irreducible k-points) and 14 s (120 irreducible k-points) on 4 vCPUs (AMD EPYC).", "Together these used 11 vCPU-minutes."]}}